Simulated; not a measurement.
{"formula": "Rb3AlSb2", "space_group": "Ibam", "property": "spin–orbit splittings at the band edges", "method": {"name": "r²SCAN with spin–orbit coupling", "program": "dft", "known_error": "In our tests on 11 semiconductors with no atom heavier than tellurium, r²SCAN's split-off energies were typically 5% under the measured ones (in Carrier and Wei, arXiv:cond-mat/0403409), while its gaps are usually too narrow, and its spin splittings have had only one test against measurement (Sakano et al., arXiv:1205.3005)."}, "notes": ["The bands, and so the gap, were made self-consistent with spin–orbit coupling, with no atom moved.", "The crystal has an inversion, which with time reversal keeps every level twofold, so no band's spins are split.", "Coordinates of k are in the reciprocal axes of the conventional cell.", "The remaining notes are on the crystal's structure and ground state.", "Without spin–orbit coupling, a narrow gap in r²SCAN+rVV10 of a compound of Sb, Te, Hg or Tl can be too wide as well as too narrow."], "structure": {"cell": {"a": 8.681, "b": 15.373, "c": 7.246}, "sites": [["Rb", "4a", 0, 0, 0.25], ["Rb", "8j", 0.2058, 0.3248, 0], ["Al", "4b", 0.5, 0, 0.25], ["Sb", "8j", 0.1771, 0.5909, 0]], "relaxed_in": "r²SCAN+rVV10", "starting_structure": "a calculated one, made by putting other elements into a structure from the Materials Project or the Crystallography Open Database and relaxing it with the learned potential PET-OMat"}, "values": {"r²SCAN_gap_without_the_coupling_eV": 0.99, "r²SCAN_gap_with_the_coupling_eV": 0.99, "valence_top_at": "near k = (0, 0.33, 0)", "conduction_bottom_at": "Γ", "valence_spin_splitting_meV": 0, "valence_spin_splitting_coefficient_α_eV_Å": 0, "conduction_spin_splitting_meV": 0, "conduction_spin_splitting_coefficient_α_eV_Å": 0}, "ground_state": {"method": "r²SCAN+rVV10", "program": "dft", "energy_above_hull_meV_per_atom": 3, "magnetic_order": "none"}, "notes_on_the_results": {"notes": ["Without the coupling, neither edge is a threefold level that lies clear of the other bands, so no split-off energy is given."]}, "run_times": {"this_property": ["r²SCAN single point, 2 runs (12 atoms): 12 s (24 k-points) and 16 s (75 k-points) on 4 vCPUs (Intel Xeon).", "r²SCAN single point with band energies (12 atoms, 48 k-points, bands at 66 k-points): 13 s on 16 vCPUs (Intel Xeon).", "r²SCAN single point with band energies (12 atoms, 48 k-points, bands at 5 k-points): 13 s on 4 vCPUs (Intel Xeon).", "r²SCAN+SOC single point with band energies (12 atoms, 32 k-points, with a search for the band edges over many further k-points): 26 s on 16 vCPUs (Intel Xeon).", "Together these used 13 vCPU-minutes."]}}